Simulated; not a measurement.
{"formula": "Na3LiAg4Cl8", "space_group": "R-3m", "property": "relaxed structure and formation energy", "method": {"name": "r²SCAN", "program": "dft", "known_error": "On oxides and halides in our tests, it missed measured formation enthalpies by 0.07 eV per atom and volumes by 1% on average. Its competing phases and elements may have used any of our builds. Put on one zero, their energies agreed within 0.13 meV per atom in nine of ten, but about one magnetic run in fifty ended in another state."}, "notes": ["The hull is built from a list of measured and predicted phases of these elements, in the same method. Most of those were relaxed by a learned potential and then loosely by DFT, which in a few left the potential's cell as it was.", "In our tests the cohesive energies of 22 transition metals missed by 0.4 eV per atom on average, and a compound carries its elements' errors in proportion.", "A label such as Ag1 counts that element's sites, in the structure's order.", "The formation energy is relative to bcc Na, bcc Li, fcc Ag and Cl₂ molecules.", "Our list of phases has no other structure of this formula, so none was compared.", "r²SCAN puts Cu's and Ag's filled d levels too high, so such a compound's gap is typically 1 to 2 eV too narrow, and can close."], "caution": "Some of these results are doubtful; see the notes after them.", "structure": {"cell": {"a": 7.854, "c": 19.014}, "sites": [["Na", "9d", 0.5, 0, 0.5], ["Li", "3b", 0, 0, 0.5], ["Ag", "3a", 0, 0, 0], ["Ag", "9e", 0.5, 0, 0], ["Cl", "6c", 0, 0, 0.2502], ["Cl", "18h", 0.1627, 0.8373, 0.5815]], "relaxed_in": "r²SCAN", "before_relaxation": {"source": "a calculated one from the Alexandria database", "space_group": "C2/m", "cell": {"a": 13.427, "b": 8.022, "c": 8.033, "beta": 125.15}, "sites": [["Na", "2a", 0, 0, 0], ["Na", "4f", 0.25, 0.25, 0.5], ["Li", "2b", 0, 0.5, 0], ["Ag", "2c", 0, 0, 0.5], ["Ag", "2d", 0, 0.5, 0.5], ["Ag", "4e", 0.25, 0.25, 0], ["Cl", "4i", 0.2341, 0, 0.7301], ["Cl", "4i", 0.2551, 0, 0.2589], ["Cl", "8j", 0.0052, 0.269, 0.7774]]}}, "values": {"formation_energy_eV_per_atom": -1.349, "energy_above_hull_meV_per_atom": 18, "cohesive_energy_eV_per_atom": 3.02, "band_gap_eV": 3.07, "density_g_per_cm3": 3.88, "volume_Å3_per_atom": 21.16, "magnetic_order": "none", "dimensions_of_bonding": 3, "is_polar": false, "nearest_neighbours_Å": {"Li–Cl": 2.7, "Ag–Cl": 2.76, "Na–Cl": 2.77}, "neighbours": {"Na": "6 Cl at 2.77 Å [NaCl₆ octahedron, angles 87 to 93°]", "Li": "6 Cl at 2.70 Å [LiCl₆ octahedron]", "Ag1": "6 Cl at 2.83 Å [AgCl₆ octahedron]", "Ag2": "6 Cl at 2.76 Å [AgCl₆ octahedron]", "Cl1": "3 Ag at 2.76 Å and 3 Na at 2.77 Å", "Cl2": "1 Li at 2.70 Å, 3 Ag (2 at 2.76 and 1 at 2.83 Å) and 2 Na at 2.77 Å"}, "shortest_distances_of_other_pairs_Å": {"Na–Ag": 3.9, "Li–Ag": 3.9, "Na–Na": 3.93, "Na–Li": 3.93, "Ag–Ag": 3.93}, "lowest_mixture_of_other_formulas": [{"formula": "AgCl", "space_group": "Fm-3m", "share_of_atoms": 0.5, "formation_energy_eV_per_atom": -0.642, "structure_is_from": "the Materials Project"}, {"formula": "NaCl", "space_group": "Fm-3m", "share_of_atoms": 0.375, "formation_energy_eV_per_atom": -2.098, "structure_is_from": "the Materials Project"}, {"formula": "LiCl", "space_group": "Fm-3m", "share_of_atoms": 0.125, "formation_energy_eV_per_atom": -2.071, "structure_is_from": "the Materials Project"}], "energy_above_that_mixture_meV_per_atom": 18}, "notes_on_the_results": {"notes": ["DFT reaches this structure both by itself and after a learned potential has taken the relaxation's first steps. No distortion of lower symmetry was looked for, except any that an order of spins or orbitals brings, so the crystal may be unstable against one.", "The crystal's relaxation began in space group C2/m with 16 atoms in the primitive cell, and ended within 0.03 Å of the higher symmetry of space group R-3m.", "Through its 6 Cl, Na shares edges with 4 Na, 2 Li and 6 Ag, and corners with 6 Ag. Through its 6 Cl, Li shares edges with 6 Na and 6 Ag, and corners with 6 Ag. Through its 6 Cl, Ag1 shares edges with 6 Na and 6 Ag, and corners with 6 Li. Through its 6 Cl, Ag2 shares edges with 4 Na, 2 Li and 6 Ag, and corners with 6 Na.", "No moments survive from a start with parallel spins.", "Whether the band gap is direct is left open, since the calculated cell is nearly 4 copies of a smaller one, whose bands it folds together."]}, "run_times": {"relaxation_and_ground_state": ["The learned potential PET-MAD, first guess at the structure, which DFT may not use (16 atoms): 11 s on 4 vCPUs (AMD EPYC).", "r²SCAN single point, 2 runs (16 atoms, 3×3×3 k-mesh, spin-polarised): 16 to 17 s each on 4 vCPUs (Intel Xeon).", "r²SCAN relaxation, 4 runs (16 atoms): from 5 s (3×3×3 k-mesh, 2 steps) to 13 s (5×5×5 k-mesh, 2 steps) on 16 vCPUs, summing to 31 s.", "r²SCAN relaxation (16 atoms, 16 k-points, 4 steps): 14 s on 4 vCPUs (Intel Xeon).", "r²SCAN single point with band energies (16 atoms, 3×3×3 k-mesh, bands at 80 k-points): 12 s on 16 vCPUs (Intel Xeon).", "r²SCAN single point with band energies (16 atoms, 3×3×3 k-mesh, bands at 5 k-points): 11 s on 4 vCPUs (Intel Xeon).", "Together these used 16 vCPU-minutes."]}}